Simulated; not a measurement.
{"formula": "AgRh(SO4)2", "space_group": "C2/m", "property": "effective masses", "method": {"name": "r²SCAN without spin–orbit coupling or phonons, as the bare bands' conductivity masses, averaged over each edge's carriers at 300 K", "program": "The DFT code and BoltzTraP2 26.3.1", "known_error": "We have no test on the edges of a gap that may lie between d levels, whose masses depend strongly on the functional."}, "notes": ["A carrier's mass is the harmonic mean over directions.", "The distance to the next band is the least at one k-point, among the states within 0.1 eV of the edge.", "Coordinates of k are in the reciprocal axes of the conventional cell.", "The remaining notes are on the crystal's structure and ground state.", "r²SCAN puts Cu's and Ag's filled d levels too high, so such a compound's gap is typically 0.8 to 1.5 eV too narrow, and can close."], "caution": "Some of these results are doubtful; see the notes after them.", "structure": {"cell": {"a": 7.941, "b": 5.17, "c": 7.276, "beta": 93.01}, "sites": [["Ag", "2a", 0, 0, 0], ["Rh", "2c", 0, 0, 0.5], ["S", "4i", 0.3664, 0, 0.7134], ["O", "4i", 0.2534, 0, 0.5452], ["O", "4i", 0.2878, 0, 0.8874], ["O", "8j", 0.0211, 0.2646, 0.2943]], "relaxed_in": "r²SCAN", "starting_structure": "a calculated one from the Materials Project"}, "values": {"electron_mass_mₑ": 1.9, "electron_masses_by_direction_mₑ": {"along b": 0.78, "at 25° from a": 4.5, "at 25° from the normal to the ab plane": 26}, "electron_density_of_states_mass_mₑ": 5.3, "effective_density_of_conduction_states_at_300_K_per_cm3": 3e+20, "conduction_bottom_at": "zone-boundary point k = (0.5, 0.5, −0.5)", "distance_to_the_next_conduction_band_eV": 0.47, "hole_mass_mₑ": 2.4, "hole_masses_by_direction_mₑ": {"along b": 1.4, "at 4° from c": 2.0, "at 4° from the normal to the bc plane": 35}, "hole_density_of_states_mass_mₑ": 5.0, "effective_density_of_valence_states_at_300_K_per_cm3": 2.8e+20, "valence_top_at": "near k = (0, 0.53, 0.01)", "distance_to_the_next_valence_band_eV": 0.36}, "ground_state": {"method": "r²SCAN", "program": "dft", "energy_above_hull_meV_per_atom": 0, "magnetic_order": "none"}, "notes_on_the_results": {"notes": ["The gap of these bands, 1.60 eV, is well under HSE06's with spin–orbit coupling, 3.06, but HSE06 can overstate the gaps of such compounds, so either may be the nearer."]}, "run_times": {"this_property": ["r²SCAN single point with band energies, 2 runs (12 atoms, 64 k-points): 7 s (bands at 1 k-point) and 17 s (bands at 105 k-points) on 4 vCPUs.", "r²SCAN single point with band energies, 4 runs (12 atoms, 64 k-points): from 8 s (bands at 277 k-points) to 14 s (bands at 320 k-points) on 16 vCPUs (AMD EPYC), summing to 41 s.", "BoltzTraP2, band interpolation and Boltzmann transport (12 atoms, 5 bands, 617 irreducible k-points): 9 s on 4 vCPUs (Intel Xeon).", "Together these used 13 vCPU-minutes."]}}